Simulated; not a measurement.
{"formula": "Mg4B6O13", "space_group": "I-43m", "property": "electronic permittivity and Born charges", "method": {"name": "HSE06 perturbation theory, with the ions held, on the structure from r²SCAN", "program": "dft", "known_error": "In our tests of HSE06 on 19 crystals without moments, the electronic permittivity was typically 2% from the measured one, and at worst 35% too low."}, "notes": ["The indices and the reflectance, at normal incidence, hold well below the gap and above the vibrations, and the polarisability is by Clausius and Mossotti's relation.", "Tensors have x along a and y in the plane of a and b, and a Born tensor is that of the atom at its site's listed position, with a row for each direction of the field. An element's sites are numbered in the structure's order.", "The structure's stability wasn't tested in HSE06.", "The remaining notes are on the crystal's structure and ground state.", "The gap in r²SCAN is typically 20 to 30% too narrow, by our tests."], "structure": {"cell": {"a": 7.48}, "sites": [["Mg", "8c", 0.1552, 0.1552, 0.1552], ["B", "12d", 0.25, 0.5, 0], ["O", "2a", 0, 0, 0], ["O", "24g", 0.1408, 0.1408, 0.4164]], "relaxed_in": "r²SCAN", "starting_structure": "a guess, made by putting other elements into another crystal's structure, and relaxing or resizing it with learned potentials"}, "values": {"electronic_permittivity": 2.66, "refractive_index": 1.63, "principal_refractive_indices": [1.63, 1.63, 1.63], "birefringence": 0.0, "reflectance_below_the_gap": 0.057, "electronic_polarisability_Å3_per_formula_unit": 17.8, "electronic_permittivity_tensor": [[2.66, 0, 0], [0, 2.66, 0], [0, 0, 2.66]], "born_charges_e": [{"site": "Mg", "mean": 2.0, "tensor": [[2.0, -0.02, -0.02], [-0.02, 2.0, -0.02], [-0.02, -0.02, 2.0]]}, {"site": "B", "mean": 2.44, "tensor": [[2.57, 0, 0], [0, 2.38, 0.19], [0, -0.19, 2.38]]}, {"site": "O1", "mean": -1.78}, {"site": "O2", "mean": -1.74, "tensor": [[-1.86, 0.68, 0.08], [0.68, -1.86, 0.08], [0.01, 0.01, -1.5]]}]}, "ground_state": {"method": "r²SCAN", "program": "dft", "energy_above_hull_meV_per_atom": 19, "magnetic_order": "none"}, "run_times": {"this_property": ["HSE06 single point (23 atoms, 3×3×3 k-mesh): 22 s on 16 vCPUs (Intel Xeon).", "HSE06 DFPT permittivity and Born charges with their ground state (23 atoms, 3×3×3 k-mesh, further k-points of its own for the field's response): 33 s on 16 vCPUs (AMD EPYC).", "Together these used 15 vCPU-minutes."]}}